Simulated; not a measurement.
{"formula": "Pd2ScO4", "space_group": "I4_1/a", "property": "optical response and colour of a metal", "method": {"name": "r²SCAN", "program": "dft", "known_error": "In our tests on 21 metals, its reflectance near 633 nm missed the measured one by 4 percentage points in the median, but by 19 to 28 in copper, TiN and AuAl₂, and in an earlier test by 38 in VN."}, "notes": ["The spectrum is that of independent particles, without local fields or spin–orbit coupling. The free electrons' damping isn't calculated, but taken as 0.1 eV. The transitions between bands are smeared by 0.1 eV, and their lifetimes, which would smooth peaks and dips, are left out.", "A reflectance is a flat surface's at normal incidence, and the colour is that of its mirror reflection in daylight. They and ε are means over polarisations. The film is free-standing and has that mean ε, and the sunlight is AM1.5G. The sphere is far smaller than the wavelength, and a value for a range is a mean over photon energy. The dip is the lowest clear local minimum from 390 to 750 nm, and its place is only rough.", "The lowest plasmon is taken as the first energy at which ε₁ rises through zero with an ε₂ under 2, or under 5 if that zero is sharp."], "values": {"unscreened_plasma_energy_of_free_electrons_eV": 3.11, "least_unscreened_plasma_energy_over_polarisations_eV": 0.3, "polarisation_of_plasmon_and_onset": "across c", "lowest_plasmon_eV": null, "interband_onset_eV": null, "reflectance_percent": {"450 nm": 30, "550 nm": 23, "633 nm": 20, "650 nm": 20}, "permittivity_at_633_nm": {"ε1": 5.8, "ε2": 2.8}, "dip_in_reflectance": {"wavelength_nm": 650, "reflectance_percent": 20}, "interband_ε2": {"0.5 eV": 1.0, "0.75 eV": 1.8, "1 eV": 2.8, "1.25 eV": 3.6, "1.5 eV": 3.4, "2 eV": 2.6, "3 eV": 6.9, "5 eV": 4.5}, "colour_CIELAB": {"L*": 55, "a*": 0, "b*": -11, "C*": 11}, "sunlight_absorbed_by_an_opaque_piece_percent": 68, "daylight_through_a_10_nm_film_percent": 70, "width_of_hyperbolic_range_eV": 0.73, "absorption_of_a_small_sphere_in_water_um2_per_um3": {"400 to 700 nm": 6.8, "700 to 1350 nm": 13}, "mean_interband_ε2_from_800_to_2500_nm": 2.6}, "structure": {"origin_choice": 2, "cell": {"a": 5.573, "c": 9.781}, "sites": [["Pd", "8c", 0, 0, 0], ["Sc", "4b", 0, 0.25, 0.625], ["O", "16f", 0.1678, 0.0732, 0.8225]], "relaxed_in": "r²SCAN", "starting_structure": "a guess, made by putting other elements into another crystal's structure, and relaxing or resizing it with learned potentials"}, "ground_state": {"method": "r²SCAN", "program": "dft", "energy_above_hull_meV_per_atom": 33, "magnetic_order": "none"}, "notes_on_the_results": {"notes": ["The free electrons' plasma energy is 3.11 eV (3.8 across c and 0.3 along c). The plasmon is given for light polarised across c, where the crystal conducts best. That polarisation's ε₁ first rises through zero at 1.29 eV, but with an ε₂ of 3.9 that is too damped to count as a plasmon. With such a loss a zero counts only if its width is under a fifth of its energy, and this one's width is 0.69 eV. That polarisation has no plasmon up to 24 eV.", "Up to 8 eV, the mean ε₂ of the transitions between bands has local peaks of 3.5 at 1.3 eV, 12 at 3.6 eV and 6.9 at 5.7 eV. For light polarised across c, the ε₂ of the transitions between bands is already over 1 at 0.3 eV, the lowest energy that is looked at, so no onset is given.", "At 633 nm, by axis, ε is 4.0 + 2.8i across c and 9.3 + 2.8i along c. Depending on the polarisation, it reflects 16% across c and 27% along c, a contrast of 11 points.", "Between 0.5 and 5 eV, a small sphere of it in water absorbs with its most prominent peak at 4.36 eV, where its cross-section for each volume is 53 μm² per μm³ and ε is −0.22 + 6.1i for the polarisation that absorbs most. The sphere's plasmon needs ε₁ near −3.5 and a small ε₂.", "From 0.3 eV, the lowest energy that is looked at, to 1.03 eV the crystal is hyperbolic: ε₁ is negative for one polarisation and positive for another, and in both larger in size than ε₂. The loss matters least at 0.55 eV, where ε is −38 + 9.6i across c and 11 + 1.0i along c. Its upper end is set by the negative ε₁, and just beyond it ε is −3.9 + 4.1i across c."]}, "run_times": {"this_property": ["r²SCAN single point with independent-particle optics (14 atoms, 432 k-points, 153 bands, k·p interpolation between the k-points): 2.2 min on 4 vCPUs (AMD EPYC)."]}}